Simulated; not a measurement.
{"formula": "SrCaMg2Ag4", "space_group": "R-3m", "property": "orbital make-up of the electronic states", "method": {"name": "r²SCAN, with Löwdin's projections of the states", "program": "our DFT code", "known_error": "In our tests on 61 crystals, our DFT code and VASP agreed within 0.05 eV on a centre and 1 point on a share nine times in ten, but another choice of orbitals often changes a share by 10 to 60% of itself, and typically moves a centre by 0.1 eV, or by 0.3 for an early metal's d and 0.7 for a metal's p."}, "notes": ["Our DFT code projects the states on free atoms' orbitals, made orthogonal by Löwdin's method, and our own script averages over energy, so counts and shares are approximate.", "A shell's centre is the mean energy of the middle 80% of its filled states, over all its element's atoms, and its marks are the means around their 10% and 90% points. Its count includes its share of the bonds, so a formally empty shell has one too.", "Energies are from the Fermi level, and states are counted down to −12 eV. A shell may have gaps between its marks, so its centre is a mean and needn't be a level. Weight in a distant band can pull a mark far out, and the centre too.", "Densities of states are of both spins, and are converged to about 5%, except beside narrow peaks and in dips. Those at the Fermi level are averaged over about 0.1 eV, so beside a steep edge they take in its tail.", "The empty d shells of Sr and Ca are projected on for the shares, and not for the counts.", "The d shells of Sr and Ca are wide enough to take in part of the neighbours' states, so their weight at the Fermi level can be too high."], "caution": "Some of these results are doubtful; see the notes after them.", "values": {"filled_shells": {"Ag 4d": {"electrons_per_atom": 9.9, "centre_eV": -5.19, "lower_mark_eV": -5.8, "upper_mark_eV": -4.5}}, "states_at_the_fermi_level_per_eV_per_atom": 0.46, "mean_states_per_eV_per_atom_in_ranges_from_the_fermi_level": {"−1.5 to 0 eV": 0.36, "−0.3 to 0 eV": 0.42, "0 to 0.3 eV": 0.51, "0 to 1.5 eV": 0.53}, "shares_at_the_fermi_level_percent": {"Sr 4d": 18, "Ca 3d": 13, "Ag 4d": 3, "the rest": 65}, "states_at_the_fermi_level_per_eV_per_atom_of_its_element": {"Sr 4d": 0.67, "Ca 3d": 0.49, "Ag 4d": 0.027}}, "structure": {"cell": {"a": 4.746, "c": 30.392}, "sites": [["Sr", "3a", 0, 0, 0], ["Ca", "3b", 0, 0, 0.5], ["Mg", "6c", 0, 0, 0.2444], ["Ag", "6c", 0, 0, 0.1066], ["Ag", "6c", 0, 0, 0.4013]], "relaxed_in": "r²SCAN", "starting_structure": "a calculated one from the Alexandria database"}, "ground_state": {"method": "r²SCAN", "program": "our DFT code", "energy_above_hull_meV_per_atom": 35, "magnetic_order": "none"}, "notes_on_the_results": {"notes": ["Within 1.5 eV of the Fermi level the density of states, per eV and atom and averaged over about 0.1 eV, is highest (0.60) at +1.20 eV. Within 1.5 eV of the Fermi level it is lowest (0.31) at the lower end of that range.", "The rest of the states lies in shells that aren't named, such as most elements' outer s, or in no orbital, as between the atoms. At the Fermi level it is so large that the named shells are a poor description. Most metals' empty p shells aren't projected on, so their neighbours' counts and shares take in part of that weight."]}, "run_times": {"this_property": ["Our DFT code, r²SCAN single point with density of states, 2 runs (8 atoms, 9×9×9 k-mesh, 16×16×16 k-mesh for the density of states): 30 to 32 s each on 16 vCPUs (AMD EPYC).", "Of these, the runs added for the analysis of the shells (methods run: r²SCAN) used 8.5 vCPU-minutes.", "Of these, the runs added for the analysis of the Fermi level (methods run: r²SCAN) used 8.0 vCPU-minutes.", "A calculation may also rest on runs that weren't added for it."]}}